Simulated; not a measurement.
{"formula": "Hf2Ir3Al", "space_group": "P6_3/mmc", "property": "optical response and colour of a metal", "method": {"name": "r²SCAN", "program": "dft", "known_error": "In our tests on 21 metals, its reflectance near 633 nm missed the measured one by 4 percentage points in the median, but by 19 to 28 in copper, TiN and AuAl₂, and in an earlier test by 38 in VN."}, "notes": ["The spectrum is that of independent particles, without local fields or spin–orbit coupling. The free electrons' damping isn't calculated, but taken as 0.1 eV. The transitions between bands are smeared by 0.1 eV, and their lifetimes, which would smooth peaks and dips, are left out.", "A reflectance is a flat surface's at normal incidence, and the colour is that of its mirror reflection in daylight. They and ε are means over polarisations. The film is free-standing and has that mean ε, and the sunlight is AM1.5G. The sphere is far smaller than the wavelength, and a value for a range is a mean over photon energy.", "The lowest plasmon is taken as the first energy at which ε₁ rises through zero with an ε₂ under 2, or under 5 if that zero is sharp. The strongest peak of energy loss can lie far higher. Over 8 eV ε₁ often grazes zero, so the plasmon can be many eV wide, and another zero could have counted. Its energy hasn't been tested against measurement."], "structure": {"cell": {"a": 5.379, "c": 7.808}, "sites": [["Hf", "4f", "1/3", "2/3", 0.057], ["Ir", "6h", 0.8304, 0.6608, 0.25], ["Al", "2a", 0, 0, 0]], "relaxed_in": "r²SCAN", "starting_structure": "a calculated one from the Open Quantum Materials Database"}, "values": {"unscreened_plasma_energy_of_free_electrons_eV": 3.79, "least_unscreened_plasma_energy_over_polarisations_eV": 3.35, "polarisation_of_plasmon_and_onset": "along c", "lowest_plasmon_eV": 19.9, "interband_onset_eV": null, "reflectance_percent": {"450 nm": 52, "550 nm": 52, "633 nm": 58, "650 nm": 58}, "permittivity_at_633_nm": {"ε1": -1.8, "ε2": 23}, "interband_ε2": {"0.5 eV": 59, "0.75 eV": 41, "1 eV": 27, "1.25 eV": 35, "1.5 eV": 36, "2 eV": 22, "3 eV": 17, "5 eV": 9.0}, "plasmonic_quality_−ε1/ε2_at_633_nm": 0.08, "colour_CIELAB": {"L*": 78, "a*": 4, "b*": 1, "C*": 4}, "sunlight_absorbed_by_an_opaque_piece_percent": 42, "daylight_through_a_10_nm_film_percent": 22, "width_of_hyperbolic_range_eV": 0.0, "absorption_of_a_small_sphere_in_water_um2_per_um3": {"400 to 700 nm": 13, "700 to 1350 nm": 3.9}, "mean_interband_ε2_from_800_to_2500_nm": 38}, "ground_state": {"method": "r²SCAN", "program": "dft", "energy_above_hull_meV_per_atom": 87, "magnetic_order": "none"}, "notes_on_the_results": {"notes": ["The free electrons' plasma energy is 3.79 eV (3.3 across c and 4.5 along c). The plasmon is given for light polarised along c, where the crystal conducts best. That polarisation's ε₁ first rises through zero at 2.16 eV, but with an ε₂ of 15 that is too damped to count as a plasmon. The lowest zero that is sharp, or has little loss, is the plasmon at 19.90 eV.", "Up to 8 eV, the mean ε₂ of the transitions between bands has a local peak of 37 at 1.4 eV. For light polarised along c, the ε₂ of the transitions between bands is already over 1 at 0.3 eV, the lowest energy that is looked at, so no onset is given. A clear window, in which it stays under 1 just above the plasmon, is looked for only where the plasmon lies under 5 eV.", "The absorption of a small sphere of it in water has no strong, clear peak between 0.5 and 5 eV, but rises to 53 μm² per μm³ by 5 eV. The sphere's plasmon needs ε₁ near −3.5 and a small ε₂.", "From 6.39 eV to 8 eV, the highest that is looked at, ε₁ is negative for one polarisation and positive for another, and that is the widest of several such stretches. But to count as hyperbolic it has to be larger in size than ε₂ in both, and no such range is 0.05 eV wide. Within that stretch it comes nearest at 7.65 eV, where ε is 2.1 + 6.1i across c and −1.9 + 5.4i along c."]}, "run_times": {"this_property": ["r²SCAN single point with independent-particle optics (12 atoms, 384 k-points, 219 bands, k·p interpolation between the k-points): 2.1 min on 4 vCPUs (Intel Xeon)."]}}